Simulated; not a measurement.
{"formula": "In3CrS6", "space_group": "R3", "property": "a calculation that gave no result", "of": {"calculation": "a switching path"}, "method": {"name": "a switching path, for the crystal as relaxed in r²SCAN", "program": "The DFT code for the ground state"}, "notes": ["The remaining notes are on the crystal's structure and ground state.", "r²SCAN can choose the wrong magnetic order, or give one to a crystal that really has none."], "caution": "Some of these results are doubtful; see the notes after them.", "structure": {"cell": {"a": 6.464, "c": 17.321}, "sites": [["In", "3a", 0, 0, 0], ["In", "3a", 0, 0, 0.2067], ["In", "3a", 0, 0, 0.4897], ["Cr", "3a", 0, 0, 0.6961], ["S", "9b", 0.0362, 0.3405, 0.7677], ["S", "9b", 0.0456, 0.6694, 0.2717]], "relaxed_in": "r²SCAN", "starting_structure": "a calculated one from the Alexandria database"}, "ground_state": {"method": "r²SCAN", "program": "dft", "energy_above_hull_meV_per_atom": 40, "magnetic_order": "antiferromagnetic"}, "notes_on_the_results": {"notes": ["Those differ slightly, which adds to the error of any difference between the runs, and can by itself fail a check.", "The polarisation would be the change from a reference, a non-polar structure halfway to the reversed crystal, and each near one that DFT was given couldn't be relaxed, or changed too far as it relaxed. The search went on to far references, which take a large shear, or a shift of over 1.2 Å for some atom or 0.56 Å as a root mean square. A far one, in space group P-1, lies 218 meV per atom above the crystal. It gives no polarisation, since a point on the way to it came out with no gap, or one under 0.15 eV, which in a magnet may be a failing of the calculation. A far one, in space group P-1, lies 350 meV per atom above the crystal. It gives no polarisation, since it came out with no gap, or one under 0.15 eV, which in a magnet may be a failing of the calculation. Of five far references that were found, DFT was given only the two that a learned potential, PET-OMat, chose after relaxing each itself. No value here is the potential's.", "The remaining notes are on the crystal's structure and ground state.", "Without a U, the gap in r²SCAN of a compound with moments on an open d shell can be several times too narrow."]}, "run_times": {"this_calculation": ["r²SCAN relaxation, 5 runs (20 atoms, spin-polarised): from 18 s (24 k-points, 10 steps) to 39 s (24 k-points, 13 steps) on 16 vCPUs (AMD EPYC), summing to 2.4 min.", "r²SCAN single point, 3 runs (20 atoms, spin-polarised): from 20 s (96 k-points) to 33 s (196 k-points) on 16 vCPUs (AMD EPYC), summing to 75 s.", "The learned potential PET-OMat, screening of polarisation-switching paths (20 atoms, 5 paths): 21 s on 4 vCPUs (Intel Xeon).", "r²SCAN single point with band energies, 2 runs (20 atoms, 96 k-points, spin-polarised): 26 s (bands at 14 k-points) and 52 s (bands at 133 k-points) on 16 vCPUs (AMD EPYC).", "r²SCAN single point with Berry-phase polarisation, 19 runs (20 atoms, 48 k-points, spin-polarised): 15 to 21 s each on 16 vCPUs, summing to 6.0 min.", "r²SCAN single point with Berry-phase polarisation (20 atoms, 48 k-points, spin-polarised): 2.3 min on 16 vCPUs (AMD EPYC).", "Together these used 3.5 vCPU-hours."]}}